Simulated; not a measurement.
{"formula": "ScMoAl", "space_group": "Imma", "property": "Bader charges", "method": {"name": "r²SCAN, with Bader's analysis of the density", "program": "our DFT code", "known_error": "In our tests on over 100 crystals, our DFT code's and VASP's mean charges of an element differed by 0.01 e in the median, and by about 0.3 e at most, in perchlorates, where our DFT code's match a calculation with all the electrons."}, "notes": ["A Bader charge is not an oxidation state: in a salt it's usually smaller, and in an alloy it also counts how the atoms share the space.", "Our own script averages the atoms' charges, and gives any maximum of the density on a bond between two like atoms of a non-metal or metalloid to those atoms.", "Electrons between the atoms, as in an electride, count as an atom's unless the density has a maximum there."], "values": {"mean_charges_e": {"Sc": 1.49, "Mo": -1.54, "Al": 0.06}, "mean_basin_volumes_Å3": {"Sc": 11.9, "Mo": 25.9, "Al": 16.1}}, "structure": {"cell": {"a": 5.192, "b": 5.367, "c": 7.738}, "sites": [["Sc", "4e", 0, 0.25, 0.6178], ["Mo", "4c", 0.25, 0.25, 0.25], ["Al", "4a", 0, 0, 0]], "relaxed_in": "r²SCAN", "starting_structure": "a calculated one from the Alexandria database"}, "ground_state": {"method": "r²SCAN", "program": "our DFT code", "energy_above_hull_meV_per_atom": 29, "magnetic_order": "none"}, "run_times": {"this_property": ["Our DFT code, r²SCAN single point with Bader charges (6 atoms, 800 k-points): 21 s on 4 vCPUs (AMD EPYC)."]}}